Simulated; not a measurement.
{"formula": "CaIrInSn", "space_group": "Cmc2_1", "property": "Mössbauer parameters", "of": {"nucleus": "119Sn"}, "method": {"name": "r²SCAN", "program": "dft", "known_error": "In our tests its isomer shifts missed 27 measured ones by 0.12 mm/s on average, and its splittings were typically a quarter off, and too large for tin(II)."}, "notes": ["The parameters are for atoms at rest. Velocities are for the γ ray of 23.87 keV. The splitting has the sign of eQVzz, for the excited level's tabulated quadrupole moment Q of −132 mb (Stone, IAEA, INDC(NDS)-0833, 2021).", "The isomer shift is against CaSnO₃ or SnO₂, from the density at the nucleus by a straight line that is fitted to the measured shifts of 27 sites. How well it ranks similar crystals hasn't been tested.", "Spin–orbit coupling is left out, which can move the gradients at and beside Ir, In and Sn. In our tests it moved some heavy elements' by next to nothing, and Bi's in Bi₂Se₃ by over half."], "structure": {"cell": {"a": 4.358, "b": 10.683, "c": 7.665}, "sites": [["Ca", "4a", 0, 0.0669, 0], ["Ir", "4a", 0, 0.2135, 0.495], ["In", "4a", 0, 0.3584, 0.1974], ["Sn", "4a", 0, 0.3484, 0.7967]], "relaxed_in": "r²SCAN", "starting_structure": "a calculated one from the Open Quantum Materials Database"}, "values": {"sites": {"Sn": {"isomer_shift_mm_per_s": 1.72, "quadrupole_splitting_mm_per_s": -1.11, "Vzz_1e21_V_per_m2": 13.4, "asymmetry": 0.1, "Vzz_axis": "at 62° to its shortest bond (to Ir)"}}}, "ground_state": {"method": "r²SCAN", "program": "dft", "energy_above_hull_meV_per_atom": 0, "magnetic_order": "none"}, "notes_on_the_results": {"notes": ["By Löwdin's projections, Sn's valence shell holds 1.33 s and 2.78 p electrons, of which the p orbital along the axis of Vzz holds 0.86 electrons, and the two across it 0.96 each on average. These counts move charge from anions to cations, so they compare only between sites with like neighbours, and to about 0.03 electron. In our tests an imbalance of under 0.2 electron followed the gradient poorly. In a few test crystals an s electron was worth about +3.6 mm/s of shift, and a p electron −0.4."]}, "run_times": {"this_property": ["r²SCAN single point with electric field gradients, 2 runs (8 atoms): 23 s (1,080 k-points) and 42 s (2,240 k-points) on 16 vCPUs.", "r²SCAN single point (8 atoms, 540 k-points): 49 s on 4 vCPUs (AMD EPYC).", "Together these used 21 vCPU-minutes."]}}